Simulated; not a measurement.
{"material": "amorphous AlPO₄ on InGaAs₂", "family": "amorphous insulators on silicon, germanium and other cubic channels", "design": {"channel": "InGaAs2", "host": "P", "guest": "Al", "share": 0.5, "nitrogen": 0}, "what": "band alignment of amorphous AlPO₄ and InGaAs₂(001), as the mean of 10 stacks", "method": "A stack is periodic, with two abrupt interfaces on InGaAs₂(001), and has no native oxide, interlayer, hydrogen or fixed charge. Both of the channel's faces end in Ga and In. The insulator has just enough extra anions to take the electrons of the faces' cut bonds. The channel is an unstrained, ordered cell of eight atoms, and not a random alloy. The insulator was melted and quenched between the faces by the learned potential PET-MAD, with every mass set to 25 u, under restraints that keep the channel whole, its back bonds free of anions, the anions apart and the film unpolarised. Then r²SCAN relaxed it for up to about eight steps at one k-point, with the channel's inner planes held, and lined up the two sides by the potentials at their atoms. The insulator's edges are medians over 6 cells of the glass alone, which PET-MAD quenched and r²SCAN relaxed. They are from PBE0 with 1/ε∞ of exact exchange, in one snapshot of PET-MAD's zero-point and 300 K vibrations. The channel's edges are HSE06's at r²SCAN's lattice, with the valence edge raised as spin–orbit coupling raises r²SCAN's. The code is our DFT code, but for the channel's lattice and spin–orbit shift and the glass's ε∞, which are VASP's. The optical permittivity is from r²SCAN in VASP.", "check_against_measurements": {"summary": "This method failed its check, against internal photoemission from one group on 12 channels and photoemission from seven groups on silicon. Between channels, a change in the insulator's conduction edge over the channel's valence edge was 0.68 eV off (root mean square), where 0.5 was allowed and predicting no change gives 0.70. A change of insulator was 0.69 eV off for electrons, against 0.64, and 0.87 for holes, against 0.92. Without silica, both were about twice as far off as predicting no change. Against internal photoemission, the conduction edges of insulators other than silica lay 0.5 eV too low on silicon, on average, and 0.5 eV too high on germanium. Barriers for holes were 0.7 eV too high on average, and Al₂O₃'s and HfO₂'s on silicon 0.9 to 2.3 eV too high. Nine of the alloy channels weren't compared, SiGe among them. The channel's gap, which the barrier for electrons subtracts, is unchecked, as are the density, the permittivity and the bonds.", "properties": {}}, "caveats": ["The potential feels no long-range field, and it sets where the ions near the interface end up, and so the interface's dipole. Melting eight pairs again in r²SCAN moved their mean barriers by up to 0.7 eV, and the standard errors leave that out.", "A stack has a gap if r²SCAN gives it over 0.3 eV at its one k-point. The others are averaged in, and the mean is unsound if they are the majority.", "By our own rule, a cell is partly crystallised if its cations' strongest Bragg peak is over half a perfect crystal's. Glassy ones have 0.15 to 0.4 of it, and some lie between.", "The hybrid's gaps of these glasses can miss those of real films by about 2 eV either way. Silica's is 9.9 eV against a measured 8.9 (Afanas'ev and Stesmans, 2000)."], "against_photoemission": "This very pair wasn't compared. In the check's Al₂O₃ on InGaAs₂, the insulator's conduction edge over the channel's valence edge is 0.27 eV below one group's measured value, and the barrier for holes is 1.33 eV above what follows from that group's gap of the insulator. This design may miss by another amount.", "percent_of_stacks_with_a_gap": 60.0, "channel_gap_ev": 0.52, "values": {"electron_barrier_ev": 4.843, "hole_barrier_ev": 3.701, "insulator_gap_ev": 9.065, "density_g_cm3": 2.137, "optical_permittivity": 2.068}, "standard_errors_of_sampling": {"electron_barrier_ev": 0.209, "hole_barrier_ev": 0.242, "insulator_gap_ev": 0.162, "density_g_cm3": 0.036, "optical_permittivity": 0.029}, "standard_deviation_between_stacks_ev": 0.647, "with_the_glass_edges_from": {"r2scan": {"electron_barrier_ev": 3.657, "hole_barrier_ev": 1.061}, "hse06": {"electron_barrier_ev": 3.891, "hole_barrier_ev": 1.93}, "dielectric_dependent_pbe0_at_rest": {"electron_barrier_ev": 5.015, "hole_barrier_ev": 3.938}}, "partly_crystallised_but_counted_with_the_rest": {"stacks": "0 of 10", "cells_of_the_glass": "0 of 6"}, "definitions": "The barrier for holes is the channel's valence edge less the insulator's, and that for electrons is the insulator's conduction edge less the channel's. By our own rule, the glass's valence edge passes over one filled level for every 20 anions, which in oxides usually puts it 0.2 to 0.7 eV under the highest, and with nitrogen can put it further. Its conduction edge passes over up to as many empty levels that are spread over fewer than ten atoms.", "run_times": ["r²SCAN and HSE06 on the channel's crystal in our DFT code (8 atoms): 279 s on 16 vCPUs (AMD EPYC).", "melt, quench and vibrations of the glass with PET-MAD, 6 runs (114 atoms): 1,860 to 2,666 s each on 4 vCPUs (AMD EPYC, Intel Xeon).", "r²SCAN relaxation of the glass in our DFT code, 6 runs (114 atoms): 264 to 468 s each on 16 vCPUs (AMD EPYC, Intel Xeon).", "levels of the glass in our DFT code, once with HSE06 and twice with dielectric-dependent PBE0, 6 runs (114 atoms): 201 to 422 s each on 16 vCPUs (AMD EPYC).", "melt and quench of the insulator on the channel with PET-MAD, 10 runs (256 atoms): 673 to 1,844 s each on 16 vCPUs (AMD EPYC, Intel Xeon).", "r²SCAN relaxation of the stack in our DFT code, 10 runs (256 atoms): 275 to 717 s each on 16 vCPUs (AMD EPYC, Intel Xeon)."]}